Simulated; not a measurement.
{"fragment": "(CH3)3CNH2", "formula": "C4H11N", "face": "Ni(111)", "about": "Part of a network of reactions for the thermal atomic layer deposition of Ni on itself. The slab was cut from the crystal at rev-vdW-DF2's lattice (a = 3.497 Å), and is 6.1 Å thick, with its lowest 50% of atoms held. It's a magnet in rev-vdW-DF2, with up to 0.7 μB on an atom, and the learned potentials that proposed its structures take no spin. In rev-vdW-DF2's tests of this slab with Cl, CO and an adatom, a finer k-mesh than the energies' moved an energy of adsorption by up to 0.01 eV (0.8%), a wider cell (where the site was the same) by 0.007 eV (0.4%), and more held layers by 0.01 eV (0.6%), where the percentages are of those energies' mean size. r²SCAN+rVV10 makes the clean slab a stronger magnet than rev-vdW-DF2 does (0.81 μB an atom against 0.65), and can stand apart on it: counted from CH₄ and H₂, it puts a C atom 0.48 eV higher, against at most 0.13 on the pure metals without spin.", "method": "Plane-wave PAW DFT. rev-vdW-DF2 made the structures and vibrations, from starts that learned potentials proposed, and r²SCAN+rVV10, optB88-vdW and RPBE are single points on those structures. optB88-vdW is close kin to rev-vdW-DF2, so their agreement shows little, and RPBE has no dispersion, so it binds large fragments too weakly. A star marks what is adsorbed. Each fragment is alone in its cell on a clean face, where a film that grows is crowded and rough. Energies are electronic, with no zero-point energy unless they say so. The slab is Ni64, with its lowest 32 atoms held, in a cell of 0.85 nm² by 25 Å, with a dipole correction. Its k-mesh is 2×2 shifted for structures and 3×3 shifted for energies, which are extrapolated from a Gaussian smearing of 0.2 eV. Each energy had a search for lower electronic states. rev-vdW-DF2's also tested for a magnet, and the other methods have spin only where it found one. Free molecules and solids were relaxed in rev-vdW-DF2 too, in cells and meshes of their own, and each method has one cutoff for them and the slab. Atoms count as bonded within 1.22 times the sum of their covalent radii plus 0.1 Å, and hollows of different stacking aren't told apart. Wavenumbers are with the slab held still, so by the reduced mass the stretch of a bond to one of its atoms is too low, by up to about half where that atom is much the lighter.", "search": "The learned potential PET-MAD relaxed 112 starts, which were made by docking it at random sites. It then tried 96 changes to the lowest. Another learned potential relaxed 144 more starts. DFT relaxed 4 of the proposed structures.", "known_errors": ["Against 9 binding energies of H, O and small molecules on Ru, Rh and Ir, derived from measurements, the mean absolute error was 0.33 eV (29% of the mean size) in rev-vdW-DF2, 0.49 (43%) in r²SCAN+rVV10, 0.33 (29%) in optB88-vdW and 0.29 (25%) in RPBE. In rev-vdW-DF2, all of them were too strong. RPBE's error is mostly that of NH₃ and two alkanes, which it binds too weakly or not at all. In rev-vdW-DF2, 7 differences between them of over 0.2 eV (0.61 on average) were 25% off, and 100% had the right sign. So rev-vdW-DF2 missed our pass mark (0.2 eV and 25%, with differences under 50% off and 85% right in sign). Trends between faces are barely tested. No measured case had a halogen, a precursor or a large ligand, or was on Mo or a compound.", "A random 75 early fragments were searched again, about three times as hard and from another seed. In rev-vdW-DF2 that found a state over 0.1 eV lower (3% of a mean formation energy) in 6 of them, by at most 0.8 eV. The larger ones among them had had about 50 to 65 starts on PET-MAD, where later ones have 112."], "adsorption_energy_eV": {"reaction": "(CH3)3CNH2(g) → (CH3)3CNH2*", "rev-vdW-DF2": -1.24, "r²SCAN+rVV10": -1.36, "optB88-vdW": -1.33, "RPBE": -0.2, "range": "1.16 eV, 112% of their mean size (0.12 eV without RPBE)", "signs": "agree"}, "formation_energy_eV": {"reaction": "4 CH4(g) + NH3(g) → (CH3)3CNH2* + 4 H2(g)", "rev-vdW-DF2": 1.36, "r²SCAN+rVV10": 1.57, "optB88-vdW": 1.27, "RPBE": 3.12, "range": "1.85 eV, 101% of their mean size (0.30 eV without RPBE)", "signs": "agree"}, "desorption": {"about": "Whole, by detailed balance with an ideal gas, assuming that every collision sticks with no barrier, on 15 sites a nm². It may react sooner. The adsorbate's atoms vibrate harmonically on a rigid slab, with imaginary modes and those under 50 cm⁻¹ raised to that, which understates the entropy of what is loosely bound.", "°C": [200, 300, 400], "rev-vdW-DF2_zero_point_change_on_adsorbing_eV": 0.04, "free_energy_of_adsorption_at_10_Pa_eV": {"rev-vdW-DF2": [0.08, 0.34, 0.6], "r²SCAN+rVV10": [-0.04, 0.22, 0.48], "optB88-vdW": [-0.01, 0.26, 0.52]}, "log10_rate_constant_per_s": {"rev-vdW-DF2": [4.8, 7.0, 8.4], "r²SCAN+rVV10": [3.5, 5.9, 7.5], "optB88-vdW": [3.9, 6.2, 7.8], "range": [1.3, 1.1, 0.9]}, "unbound_at_this_structure_or_too_weakly_bound_for_a_rate_in": ["RPBE"]}, "in_rev-vdW-DF2": {"bonded": "N to 1 Ni", "bonds_to_the_slab_Å": {"N14–Ni(s)": [2.03]}, "own_bonds_Å": {"C1–C5": 1.54, "C5–C6": 1.52, "C5–C10": 1.52, "C5–N14": 1.51}, "bader_charge_e": 0.11, "bader_charges_e": {"C1": 0.02, "C5": 0.31, "C6": 0.01, "C10": 0.01, "N14": -0.96}, "work_function_eV": {"clean": 5.33, "with_it": 3.9}, "d_band_centre_of_the_bonded_atoms_when_clean_eV": -1.46, "moment_of_the_cell_μB": {"clean": 41.45, "with_it": 41.14}, "largest_move_of_a_slab_atom_Å": 0.21, "wavenumbers_cm-1": "54 58 65 104 129 188 226 271 283 326 358 398 431 516 580 733 860 905 918 926 984 998 1078 1105 1170 1233 1301 1347 1348 1376 1403 1413 1416 1435 1448 1455 1553 2862 2867 2936 2965 2968 3000 3007 3008 3016 3269 3330", "structure_Å": "C1 0.00 0.00 4.67; H2 0.99 0.47 4.75; H3 0.13 -1.09 4.75; H4 -0.60 0.33 5.52; C5 -0.69 0.38 3.35; C6 -2.05 -0.31 3.24; H7 -1.95 -1.40 3.25; H8 -2.68 -0.01 4.09; H9 -2.57 -0.01 2.31; C10 -0.83 1.90 3.24; H11 0.16 2.40 3.25; H12 -1.35 2.18 2.31; H13 -1.42 2.28 4.09; N14 0.19 -0.11 2.22; H15 0.33 -1.12 2.35; H16 1.13 0.31 2.35; Ni(s) -0.07 0.04 0.21"}, "run_times": ["a search for a fragment's poses with the learned potential PET-MAD (80 atoms): 603 s on 16 vCPUs (Intel Xeon).", "relaxations with a learned potential, and not DFT (80 atoms): 21 s on one shared H100.", "rev-vdW-DF2 relaxation of a slab, 5 runs (64 to 80 atoms): 78 to 837 s each on 16 vCPUs (AMD EPYC, Intel Xeon).", "rev-vdW-DF2 single point on a slab, with a search for lower electronic states, 3 runs (64 to 80 atoms): 123 to 237 s each on 16 vCPUs (AMD EPYC).", "r²SCAN+rVV10 single point on a slab, with a search for lower electronic states, 2 runs (64 to 80 atoms): 859 to 1,349 s each on 16 vCPUs (AMD EPYC, Intel Xeon).", "optB88-vdW single point on a slab, with a search for lower electronic states, 2 runs (64 to 80 atoms): 207 to 463 s each on 16 vCPUs (AMD EPYC, Intel Xeon).", "RPBE single point on a slab, with a search for lower electronic states, 2 runs (64 to 80 atoms): 187 to 319 s each on 16 vCPUs (AMD EPYC, Intel Xeon).", "rev-vdW-DF2 force constants of an adsorbate by finite differences in the DFT code, 3 runs (80 atoms): 801 to 1,135 s each on 16 vCPUs (AMD EPYC, Intel Xeon)."]}